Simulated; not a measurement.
{"formula": "Ba2Au6InGe", "space_group": "C2/m", "property": "Bader charges", "method": {"name": "r²SCAN, with Bader's analysis of the density", "program": "our DFT code", "known_error": "In our tests on over 100 crystals, our DFT code's and VASP's mean charges of an element differed by 0.01 e in the median, and by about 0.3 e at most, in perchlorates, where our DFT code's match a calculation with all the electrons."}, "notes": ["Sites are numbered by element in the order of the structure's list, and are given only where an element's atoms differ by 0.05 e or more.", "A Bader charge is not an oxidation state: in a salt it's usually smaller, and in an alloy it also counts how the atoms share the space.", "Our own script averages the atoms' charges, and gives any maximum of the density on a bond between two like atoms of a non-metal or metalloid to those atoms.", "Electrons between the atoms, as in an electride, count as an atom's unless the density has a maximum there.", "The values leave out spin–orbit coupling."], "structure": {"cell": {"a": 12.708, "b": 6.111, "c": 8.68, "beta": 129.83}, "sites": [["Ba", "4i", 0.2501, 0, 0.7986], ["Au", "4i", 0.2509, 0, 0.38], ["Au", "8j", 0.0215, 0.2549, 0.278], ["In", "2a", 0, 0, 0], ["Ge", "2d", 0, 0.5, 0.5]], "relaxed_in": "r²SCAN", "starting_structure": "a calculated one from the Alexandria database"}, "values": {"mean_charges_e": {"Ba": 1.42, "Au": -0.62, "In": 0.56, "Ge": 0.35}, "charges_of_unlike_sites_e": {"Au1": -0.56, "Au2": -0.66}, "mean_basin_volumes_Å3": {"Ba": 28.1, "Au": 27.3, "In": 21.0, "Ge": 17.7}}, "ground_state": {"method": "r²SCAN", "program": "our DFT code", "energy_above_hull_meV_per_atom": 87, "magnetic_order": "none"}, "run_times": {"this_property": ["Our DFT code, r²SCAN single point with Bader charges (10 atoms, 360 k-points): 28 s on 16 vCPUs (Intel Xeon)."]}}